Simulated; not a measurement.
{"formula": "CaBi2NbO8", "space_group": "Cmmm", "property": "plasma frequency and Fermi velocity", "method": {"name": "r²SCAN", "program": "The DFT code and BoltzTraP2 26.3.1", "known_error": "In our tests on 28 metals, its plasma frequencies missed the measured ones by 13% in the median and were mostly too high, most of all in the magnets Fe and FeSn, at 1.7 and 2.6 times the measured."}, "notes": ["BoltzTraP2 interpolated the bands from 214 irreducible k-points. The sums over the Fermi surface are at 300 K, without spin–orbit coupling. The plasma frequency is Drude's, unscreened. All electrons are taken to have one mean free path λ, which isn't calculated. Correlations that make electrons heavier are left out."], "caution": "The crystal's structure or ground state is in some doubt; see the notes after the results.", "values": {"plasma_frequency_eV": 2.53, "rms_fermi_velocity_1e5_m_per_s": 4.76, "resistivity_times_mean_free_path_1e-16_ohm_m2": 37.3, "lowest_plasma_frequency_eV": 1.17, "highest_plasma_frequency_eV": 3.16, "resistivity_times_mean_free_path_along_best_axis_1e-16_ohm_m2": 23.5, "resistivity_times_mean_free_path_along_worst_axis_1e-16_ohm_m2": 169}, "structure": {"cell": {"a": 6.92, "b": 7.103, "c": 6.762}, "sites": [["Ca", "2a", 0, 0, 0], ["Bi", "4l", 0, 0.5, 0.252], ["Nb", "2d", 0, 0, 0.5], ["O", "4i", 0, 0.3172, 0], ["O", "4j", 0, 0.2935, 0.5], ["O", "8o", 0.19, 0, 0.2846]], "relaxed_in": "r²SCAN", "starting_structure": "a calculated one from the Alexandria database"}, "ground_state": {"method": "r²SCAN", "program": "dft", "energy_above_hull_meV_per_atom": 89, "magnetic_order": "none"}, "notes_on_the_results": {"notes": ["The plasma frequency is 3.16 eV along a, 2.80 along c and 1.17 along b, with a root mean square of 2.53. On their own k-mesh, these sums have 0.15 states per eV and atom at the Fermi level.", "The resistivity times λ is 23.5 × 10⁻¹⁶ Ω m² along a, 31.4 along c and 169 along b, with a harmonic mean of 37.3.", "The remaining notes are on the crystal's structure and ground state.", "By the formula's charges, its Bi has a partly filled s shell, so in the real crystal those ions may split into two valences and open a gap. In our tests BaBiO₃, SrBiO₃ and BiO₂ were metals with one Bi site, but had gaps in lower forms with two."]}, "run_times": {"this_property": ["r²SCAN single point with band energies, 3 runs (12 atoms, 256 k-points): from 6 s (bands at 93 k-points) to 18 s (bands at 320 k-points) on 16 vCPUs, summing to 42 s.", "BoltzTraP2, band interpolation and Boltzmann transport, 2 runs (12 atoms, 2 bands): 2 s (93 irreducible k-points) and 3 s (214 irreducible k-points) on 4 vCPUs.", "Together these used 12 vCPU-minutes."]}}